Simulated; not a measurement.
{"formula": "AlP", "crystal": "AlP", "space_group": "F-43m", "property": "how much a point defect lowers the lattice thermal conductivity", "of": {"defect": "B between the atoms", "charge": 1, "unpaired_electrons": 0, "masses_amu": {"B": 10.8}, "1e20_per_cm3_as_percent_of_the_atoms": 0.2}, "series": ["Defects between the atoms in AlP, at a charge of +1, as scatterers of heat", "B between the atoms in AlP, at each charge, as a scatterer of heat", "B between the atoms in different crystals, at a charge of +1, as a scatterer of heat"], "method": {"programs": "VASP 6.6.1 for the forces, phono3py 4.13 for three-phonon scattering and the Boltzmann equation, FourPhonon 1.3 for four-phonon scattering, and our own scripts for the sum over the three lowest branches, isotope scattering (by Tamura's formula), relaxations, force constants and T-matrix", "steps": ["The defect's spin and starting structure were taken from a separate search of ours in VASP, among several structures. By that search's energies in r²SCAN, set against HSE06's band edges, this is its stable charge for Fermi levels from 0.76 to 1.71 eV above the valence-band top, in a gap of 2.28 eV.", "It was relaxed in r²SCAN in supercells of 64 and 216 sites, and from r²SCAN's structure in HSE06 and in PBEsol in 64, each at that method's own lattice constants, in a uniform background charge. Since one k-point can distort a defect in the small supercell, r²SCAN relaxed it there with 4 symmetric ones, and the force that one alone then leaves was taken out of the other two methods' first relaxations. Its distances and stretching constants are given for the large supercell in r²SCAN, and for the small one in the other two.", "In each of those, force constants were calculated for the guest and its first neighbours, and for any far-moved or spin-bearing atoms and their neighbours, by moves of ±0.02 Å, with symmetry used for equivalent atoms. In r²SCAN's small supercell that was done for the nearest 18 atoms, out to about the second neighbours, and every method takes the outer ones' part from there. HSE06 and PBEsol take the change from the small supercell to the large one from r²SCAN. Further out, to about 11 Å, the change in the force constants comes from the defect's strain and the pure crystal's third-order constants.", "Each phonon's rate of scattering is the T-matrix's, which holds to all orders for one defect in an endless crystal (after Mingo and others, 2010). It's averaged over the defect's orientations, multiplied by the concentration, and added to the phonon's other rates. A rate that is given for a frequency is a weighted mean over the phonons within about 12% of it, each scaled to it as the fourth power (or within about 20% and as the square, for the pure crystal's). So near a sharp resonance it can be far from the rate at that very frequency. Mass and bonds interfere, so their separate parts don't add up to the whole. A resonance here is a frequency at which one scattering channel's phase shift rises through an odd multiple of π/2, where that channel scatters as strongly as it can. It may be sharp or very broad, and is counted only if the shift goes on by at least 0.1π before it falls back. The shifts are found with the crystal's spectrum smoothed over about 0.2% of its highest frequency, so a resonance that needs a sharper feature of that spectrum, such as a flat band's edge, isn't counted. In 200 tests on coarser grids of frequencies and wavevectors, 96% gave the same result within 3%. In the others the lowest resonance moved by up to 60%, or was found on only one grid.", "The pure crystal was relaxed in each method, at 0 K and with no thermal expansion. HSE06's was relaxed in r²SCAN with the hybrid's change in the forces and stress added, as found in a supercell of 64 atoms.", "Its harmonic force constants come from moving each atom by ±0.02 Å, in r²SCAN in a supercell of 216 atoms. HSE06's and PBEsol's are those, plus the method's own difference from r²SCAN in 64 atoms. Each supercell has one k-point, away from Γ, and a cutoff of 420 eV. The dipoles' long-range part has VASP's Born charges in PBEsol, and the electronic permittivity in r²SCAN from our DFT code. It's multiplied by 1.00 in HSE06 and 0.90 in PBEsol, as fitted to their distant force constants.", "Its third- and fourth-order constants were fitted to the forces in small, randomly shaken supercells, in r²SCAN and in PBEsol. HSE06 has no fit of its own. It takes r²SCAN's, with the third order multiplied by 1.00, the ratio of the two methods' cubic forces in one shaken supercell.", "The conductivity is the lattice's alone, with three-phonon, four-phonon and natural isotope scattering, and is a mean over directions unless one is named. Relaxation times were summed over a mesh of 29,791 wavevectors, except in the three lowest branches, which our own script summed over 6,000 distinct ones that crowd towards Γ. There the three- and four-phonon rates are interpolated, with the three-phonon ones near Γ calculated on meshes two and four times as fine. For longer waves than were calculated, both are taken to fall as the square of the frequency. What the full solution of the Boltzmann equation adds to the relaxation times' result was taken from a mesh of 9,261 wavevectors, and the tunnelling between branches was added."], "known_error": "This method missed our pass mark against measurements at 300 K. For 11 impurities that give few free carriers, r²SCAN's added thermal resistivity is typically off by a factor of 1.6, either way, where the mark was 1.5. The worst three are off by 2.5 to 3, and the conductivity itself typically by 22%. Of 21 pairs of their samples that differ clearly, 15 are in the right order. A twelfth impurity gave no result. No interstitial is in that check. It's much worse for dopants that give free carriers. For five in Si, 3C-SiC and GaN, the measured added resistivity is typically four times r²SCAN's, and can be far more, probably because the carriers' own scattering is left out. So these values aren't those of a crystal with that many free carriers. The change in the force constants is cut off beyond the nearest atoms, in every method alike. Against r²SCAN's own forces for a frozen sound wave, on ten dopants, that put the bonds' part of the scattering off by about 10% in the middle of the acoustic band, and by a typical factor of 1.5 (2.7 at worst) at the lowest frequencies tested, either way. Against published calculations of 12 defects, r²SCAN's added resistivity is within 40% for nine. For three shallow dopants it's about two to four times smaller than theirs, which we haven't explained."}, "results": {"r²SCAN": {"mean_conductivity_at_300_K_without_free_carriers_W_per_m_K": {"pure": 107, "1e17 per cm³": 107, "1e18 per cm³": 105, "1e19 per cm³": 88.6, "1e20 per cm³": 48.7, "1e21 per cm³": 18.2}, "defects_per_cm3_that_lower_it_by": {"a tenth": 4.7e+18, "half": 7.6e+19}, "with_1e20_defects_per_cm3": {"fall_at_300_K_percent": 55, "added_thermal_resistivity_at_300_K_m_K_per_kW": 11, "conductivity_at_300_K_with_part_of_the_scattering_W_per_m_K": {"the change of the bonds alone, as if the guest had no mass": 50.1}, "other_conductivities_W_per_m_K": {"at 200 K": {"pure": 195, "with_defects": 68.5}, "at 400 K": {"pure": 73.8, "with_defects": 38.7}, "at 600 K": {"pure": 44.3, "with_defects": 27.6}, "with boundaries that limit free paths to 20 nm, at 300 K": {"pure": 14.5, "with_defects": 10.7}, "with boundaries that limit free paths to 100 nm, at 300 K": {"pure": 37.5, "with_defects": 20.6}, "with boundaries that limit free paths to 1000 nm, at 300 K": {"pure": 76.3, "with_defects": 32.7}}, "below_which_half_of_the_heat_is_carried_by_relaxation_times_at_300_K": {"frequency_THz": {"pure": 3.4}, "free_path_nm": {"pure": 190}}, "mean_scattering_rates_of_phonons_at_300_K_per_ns": {"1 THz": {"in_the_pure_crystal": 2.7}, "1.5 THz": {"in_the_pure_crystal": 5.5}, "2 THz": {"in_the_pure_crystal": 6.9}, "3 THz": {"in_the_pure_crystal": 25}, "4 THz": {"in_the_pure_crystal": 40}, "6 THz": {"in_the_pure_crystal": 56}}}, "lowest_resonance": {"frequency_THz": 2.9}, "the_guest's_neighbours": [{"to": "1 P", "distance_Å": 1.73, "stretching_constant_eV_per_Å2": 29.5}, {"to": "1 Al", "distance_Å": 2.03, "stretching_constant_eV_per_Å2": 13.7}, {"to": "3 Al", "distance_Å": 2.98, "stretching_constant_eV_per_Å2": 0.6}], "principal_stiffnesses_against_moving_that_atom_alone_eV_per_Å2": {"B": [2.5, 2.5, 41.5]}}, "HSE06": {"mean_conductivity_at_300_K_without_free_carriers_W_per_m_K": {"pure": 107, "1e17 per cm³": 107, "1e18 per cm³": 104, "1e19 per cm³": 87.8, "1e20 per cm³": 49.0, "1e21 per cm³": 18.7}, "defects_per_cm3_that_lower_it_by": {"a tenth": 4.4e+18, "half": 7.8e+19}, "with_1e20_defects_per_cm3": {"fall_at_300_K_percent": 54, "added_thermal_resistivity_at_300_K_m_K_per_kW": 11, "conductivity_at_300_K_with_part_of_the_scattering_W_per_m_K": {"the change of the bonds alone, as if the guest had no mass": 50.6}, "other_conductivities_W_per_m_K": {"at 200 K": {"pure": 194, "with_defects": 69.3}, "at 400 K": {"pure": 73.2, "with_defects": 38.8}, "at 600 K": {"pure": 44.3, "with_defects": 27.6}, "with boundaries that limit free paths to 20 nm, at 300 K": {"pure": 14.3, "with_defects": 10.5}, "with boundaries that limit free paths to 100 nm, at 300 K": {"pure": 36.7, "with_defects": 20.3}, "with boundaries that limit free paths to 1000 nm, at 300 K": {"pure": 75.0, "with_defects": 32.4}}, "below_which_half_of_the_heat_is_carried_by_relaxation_times_at_300_K": {"frequency_THz": {"pure": 3.2}, "free_path_nm": {"pure": 220}}, "mean_scattering_rates_of_phonons_at_300_K_per_ns": {"1 THz": {"in_the_pure_crystal": 2.7}, "1.5 THz": {"in_the_pure_crystal": 5.5}, "2 THz": {"in_the_pure_crystal": 6.8}, "3 THz": {"in_the_pure_crystal": 24}, "4 THz": {"in_the_pure_crystal": 42}, "6 THz": {"in_the_pure_crystal": 55}}}, "lowest_resonance": {"frequency_THz": 2.7}, "the_guest's_neighbours": [{"to": "1 P", "distance_Å": 1.73, "stretching_constant_eV_per_Å2": 30.4}, {"to": "1 Al", "distance_Å": 2.04, "stretching_constant_eV_per_Å2": 13.5}, {"to": "3 Al", "distance_Å": 2.93, "stretching_constant_eV_per_Å2": 0.5}], "principal_stiffnesses_against_moving_that_atom_alone_eV_per_Å2": {"B": [2.5, 2.5, 41.5]}}, "PBEsol": {"mean_conductivity_at_300_K_without_free_carriers_W_per_m_K": {"pure": 84.3, "1e17 per cm³": 83.8, "1e18 per cm³": 81.6, "1e19 per cm³": 71.2, "1e20 per cm³": 39.1, "1e21 per cm³": 11.9}, "defects_per_cm3_that_lower_it_by": {"a tenth": 5.2e+18, "half": 8.3e+19}, "with_1e20_defects_per_cm3": {"fall_at_300_K_percent": 54, "added_thermal_resistivity_at_300_K_m_K_per_kW": 14, "conductivity_at_300_K_with_part_of_the_scattering_W_per_m_K": {"the change of the bonds alone, as if the guest had no mass": 39.1}, "other_conductivities_W_per_m_K": {"at 200 K": {"pure": 153, "with_defects": 52.1}, "at 400 K": {"pure": 57.6, "with_defects": 31.5}, "at 600 K": {"pure": 34.6, "with_defects": 22.5}, "with boundaries that limit free paths to 20 nm, at 300 K": {"pure": 12.0, "with_defects": 9.35}, "with boundaries that limit free paths to 100 nm, at 300 K": {"pure": 28.6, "with_defects": 18.0}, "with boundaries that limit free paths to 1000 nm, at 300 K": {"pure": 57.2, "with_defects": 28.6}}, "below_which_half_of_the_heat_is_carried_by_relaxation_times_at_300_K": {"frequency_THz": {"pure": 2.6}, "free_path_nm": {"pure": 310}}, "mean_scattering_rates_of_phonons_at_300_K_per_ns": {"1 THz": {"in_the_pure_crystal": 3.0}, "1.5 THz": {"in_the_pure_crystal": 6.0}, "2 THz": {"in_the_pure_crystal": 7.8}, "3 THz": {"in_the_pure_crystal": 37}, "6 THz": {"in_the_pure_crystal": 87}}}, "the_guest's_neighbours": [{"to": "1 P", "distance_Å": 1.76, "stretching_constant_eV_per_Å2": 24.7}, {"to": "1 Al", "distance_Å": 2.13, "stretching_constant_eV_per_Å2": 8.3}, {"to": "3 Al", "distance_Å": 2.57, "stretching_constant_eV_per_Å2": 0.4}], "principal_stiffnesses_against_moving_that_atom_alone_eV_per_Å2": {"B": [2.9, 2.9, 32.5]}}}, "structure": {"host": {"cell_in_Å": {"r²SCAN": {"a": 5.473}, "HSE06": {"a": 5.47}, "PBEsol": {"a": 5.471}}, "sites_in_r²SCAN": [["Al", "4a", 0.0, 0.0, 0.0], ["P", "4c", 0.25, 0.25, 0.25]], "starting_structure": "a measured one from the Crystallography Open Database"}, "the_guest's_place_in_r²SCAN_as_fractions_of_the_cell": [0.167, 0.668, 0.666], "nearby_atoms_in_r²SCAN_in_Å_from_the_guest_with_x_along_a_and_y_in_the_plane_of_a_and_b": [["B", 0.0, 0.0, 0.0], ["P", 1.0, 1.0, 1.01], ["Al", -1.17, -1.17, -1.17], ["Al", 1.98, 1.98, -1.0], ["Al", -1.01, 1.99, 2.0], ["Al", 1.99, -1.01, 2.0], ["P", -2.37, -2.37, 0.45], ["P", -2.37, 0.45, -2.37], ["P", 0.45, -2.37, -2.37], ["P", 0.44, 3.18, -2.28], ["P", 3.18, 0.44, -2.28], ["P", -2.29, 3.18, 0.45], ["P", 3.18, -2.29, 0.45], ["P", -2.29, 0.44, 3.2], ["P", 0.44, -2.29, 3.2], ["Al", -3.67, 1.8, -0.92], ["Al", -0.93, 1.8, -3.66], ["Al", 1.8, -3.67, -0.92], ["Al", 1.8, -0.93, -3.66], ["Al", -3.67, -0.92, 1.81], ["Al", -0.92, -3.67, 1.81]]}, "notes": {"on all the methods": ["These values are for this defect alone, spread at random, with no clusters or precipitates. The higher concentrations may be far more than the crystal can dissolve.", "A charged defect comes with free carriers or with other defects that balance its charge, and their own scattering is left out, as is any heat that carriers conduct. For a shallow dopant, the free carriers can scatter more than the dopant does.", "The charge's pull on the ions is included only within the supercell. In 16 tests in r²SCAN, carrying it on to 11 Å by Coulomb's law typically raised the added resistivity by about 10% (from −4 to +21%), so it's probably a little low here, unless other charges screen that pull. The rates at the lowest frequencies typically rose by half, and at most nearly threefold, while some others fell. In 56 more tests it moved the lowest resonance by over 10% in about a tenth, and at most by a factor of two.", "Spin–orbit coupling is left out.", "In r²SCAN, the added resistivity at 1e20 per cm³ changes by 0.14% without the finest mesh of wavevectors, by relaxation times, and by 0.91% if the second neighbours' own force constants come from the strain alone.", "In the small supercell, one k-point leaves a force of up to 0.11 eV/Å in r²SCAN on the structure that was relaxed with several. So the defect feels its periodic images strongly there, and the other methods' differences from r²SCAN are less sure.", "The pure crystal's own force constants and scattering rates were calculated once beforehand, in 86 core-hours, which the runs below leave out.", "VASP prints its BRMIX warning once in a charged cell's first, rough run, since that starts from neutral atoms' density. That one is harmless."], "on PBEsol": ["An atom beside the defect is held so loosely that it would move by 0.23 Å (root mean square) along its softest direction at 300 K, against 0.09 Å in the pure crystal. Harmonic force constants describe that poorly, so these values are rough.", "Relaxed with one k-point, it left r²SCAN's structure. So it was relaxed again with 4 symmetric ones, from both structures. The lower result is used, or that from r²SCAN's if they lie within 3 meV. That structure still differs from r²SCAN's."]}, "run_times": ["r²SCAN relaxation in VASP, 4 runs (65 to 217 atoms): 60 to 1,179 s each on 32 vCPUs (AMD EPYC, Intel Xeon).", "r²SCAN relaxation in VASP (65 atoms): 52 s on 16 vCPUs (Intel Xeon).", "r²SCAN force constants in VASP (65 atoms): 1,049 s on 16 vCPUs (Intel Xeon).", "the change in the force constants, and the supercell's stability, 10 runs: 1 to 3 s each on 4 vCPUs (AMD EPYC, Intel Xeon).", "r²SCAN force constants in VASP, 5 runs (217 atoms): 934 to 1,655 s each on 32 vCPUs (AMD EPYC).", "the change in the force constants, matched between the supercells, 3 runs: 3 s each on 4 vCPUs (Intel Xeon).", "the T-matrix, and the Boltzmann equation in phono3py, 3 runs: 260 to 473 s each on 16 vCPUs (AMD EPYC, Intel Xeon).", "the scattering's phase shifts, for any resonances, 3 runs: 69 to 75 s each on 16 vCPUs (Intel Xeon).", "HSE06 relaxation in VASP (65 atoms): 450 s on 16 vCPUs (Intel Xeon).", "HSE06 force constants in VASP, 2 runs (65 atoms): 841 to 1,635 s each on 16 vCPUs (AMD EPYC, Intel Xeon).", "PBEsol relaxation in VASP, 3 runs (65 atoms): 24 to 195 s each on 16 vCPUs (AMD EPYC, Intel Xeon).", "PBEsol force constants in VASP, 2 runs (65 atoms): 241 to 302 s each on 16 vCPUs (AMD EPYC).", "PBEsol relaxation in VASP, 2 runs (65 atoms): 233 to 276 s each on 32 vCPUs (AMD EPYC)."]}